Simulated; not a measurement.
{"material": "amorphous Ga₄₂Si₃₀W₂₀In₈ oxide", "nominal_atomic_percent": {"Ga": 14.24, "In": 2.71, "O": 66.1, "Si": 10.17, "W": 6.78}, "how_its_cells_were_made": "The learned potential PET-MAD-S 1.6 cooled 6 melts of about 102 atoms (starting temperature 3400 to 4000 K) at 76 to 87 K/ps, with its pressure corrected to DFT's, to 45% of their starting temperature, and then to 300 K in a few ps. VASP, in r²SCAN+rVV10 without spin, then relaxed each glass's atoms and volume at 0 K. Springs kept the hot anions from pairing. So fast a quench leaves more disorder than a real glass has, and the composition may really crystallise or unmix.", "cell": "Number 5 of 6. One cell's values scatter about the glass's.", "atoms_in_the_cell": {"Ga": 14, "In": 2, "O": 67, "Si": 11, "W": 7}, "structure": {"method": "A learned potential's quench, last relaxed in r²SCAN+rVV10 by our DFT code.", "cubic_cell_side_angstrom": 11.1, "positions_angstrom": {"Ga": [[7.65, 7.48, 5.4], [2.94, 8.58, 2.51], [7.56, 10.3, 10.97], [4.84, 7.84, 0.42], [1.08, 1.36, 0.48], [4.53, 2.33, 5.78], [4.99, 5.59, 6.21], [2.88, 5.71, 4.17], [6.33, 9.39, 6.99], [0.09, 4.87, 6.44], [9.95, 0.43, 2.8], [3.31, 6.57, 8.88], [6.62, 6.34, 2.37], [1.58, 6.53, 0.42]], "In": [[7.69, 3.98, 6.41], [5.38, 4.38, 10.94]], "O": [[10.78, 0.3, 1.05], [1.6, 7.17, 9.65], [6.31, 4.6, 2.86], [8.6, 0.05, 4.16], [3.1, 7.2, 1.2], [9.86, 9.63, 2.52], [6.08, 2.13, 2.62], [5.62, 6.2, 0.7], [4.38, 10.63, 9.8], [6.99, 8.09, 8.09], [1.38, 5.83, 5.42], [4.55, 6.1, 4.54], [4.11, 9.43, 1.06], [10.44, 6.41, 7.06], [8.48, 4.99, 8.05], [0.52, 0.54, 6.74], [1.99, 7.38, 3.63], [2.4, 0.17, 0.23], [3.46, 4.88, 9.69], [0.08, 7.47, 1.0], [8.77, 2.2, 6.01], [7.51, 0.29, 1.28], [3.68, 6.33, 7.19], [4.94, 0.72, 0.95], [4.09, 3.76, 1.58], [7.5, 10.79, 6.91], [0.25, 0.92, 3.95], [2.31, 9.38, 8.53], [1.45, 2.3, 9.96], [8.96, 8.39, 6.23], [4.62, 9.55, 7.4], [2.91, 1.39, 5.44], [9.05, 9.12, 0.06], [7.28, 2.58, 8.22], [5.96, 10.61, 3.21], [2.97, 2.96, 7.7], [3.89, 9.22, 3.92], [10.86, 8.7, 8.18], [6.65, 8.62, 11.06], [4.25, 8.01, 9.64], [9.43, 4.71, 5.25], [7.92, 6.42, 3.96], [8.16, 6.88, 1.47], [5.58, 3.83, 6.41], [4.24, 3.28, 4.17], [5.01, 1.24, 7.42], [8.43, 6.83, 10.0], [0.44, 8.38, 5.65], [0.83, 4.53, 8.24], [1.72, 4.72, 0.41], [9.0, 2.04, 2.46], [0.59, 3.19, 5.82], [7.38, 3.67, 0.41], [5.08, 2.57, 9.96], [6.84, 6.16, 6.48], [6.99, 0.13, 9.53], [0.53, 9.52, 10.48], [5.83, 7.98, 2.66], [9.42, 4.78, 2.52], [10.15, 3.21, 0.24], [1.71, 2.44, 1.76], [10.52, 6.72, 3.88], [2.02, 4.7, 3.01], [6.01, 5.57, 9.16], [6.34, 8.81, 5.15], [1.41, 9.53, 2.08], [6.2, 1.44, 5.13]], "Si": [[5.47, 9.14, 3.71], [2.36, 3.89, 1.69], [3.88, 10.83, 0.26], [5.17, 3.46, 2.89], [1.01, 8.7, 9.19], [8.08, 7.79, 0.19], [6.12, 0.63, 2.05], [3.9, 9.43, 8.8], [0.77, 7.17, 4.65], [10.42, 7.98, 6.79], [9.35, 5.62, 3.9]], "W": [[1.1, 1.51, 5.45], [11.01, 9.29, 1.17], [6.04, 1.54, 8.84], [2.15, 3.66, 9.04], [7.44, 6.35, 8.53], [7.79, 0.81, 5.52], [8.89, 3.44, 1.36]]}}, "density": {"method": "The volume that VASP's r²SCAN+rVV10 gave after the learned potential's quench.", "known_error": "It was 4% from the measured density (root mean square) in 45 oxide glasses and dense films.", "g_per_cm3": 4.7}, "thermal_conductivity": {"method": "Calculated by the harmonic theory of Allen and Feldman, in r²SCAN+rVV10 without spin, by our plane-wave PAW DFT code. That relaxed the cell's atoms again at its volume, to 0.003 eV/Å, and found its force constants by perturbation theory, at 500 eV and Γ. They were interpolated to 4×4×4 wavevectors, with the long-ranged forces of the Born charges. A mode's diffusivity sums its couplings to the others by the heat flux, and we gave that sum's delta function a Gaussian's standard deviation of 1.2 meV, which is four spacings of the lower half of the modes. The modes have Bose–Einstein statistics, and the structure is frozen at every temperature. Anharmonicity, the long free paths of sound waves, any electrons' heat and a film's interfaces are left out.", "known_error": "It usually reads low, and it failed its check on films. For about 55 bulk oxide glasses at room temperature, it gave a median 0.8 of the measured value, and 0.65 to 1.1 for eight in ten. About a quarter of those were measured as diffusivities, which we multiplied by our own heat capacities. For 19 oxide and nitride films the median was 0.8 too, but that range was 0.5 to 1.6, and it predicted the changes between one laboratory's films no better than assuming none. In–Zn and In–Ga–Zn oxides read 0.45 to 0.75, and no oxide of Hf or Zr could be checked. Other temperatures are nearly unchecked, and the cold values can be much lower still, as Si₃N₄'s was at 100 K.", "cautions": ["Some of these results are doubtful; see the notes after them."], "at_300_k_w_per_m_k": 0.618, "along_x_y_and_z_at_300_k_w_per_m_k": [0.597, 0.607, 0.649], "by_temperature_w_per_m_k": {"100 K": 0.362, "150 K": 0.47, "200 K": 0.537, "250 K": 0.584, "300 K": 0.618, "400 K": 0.664, "500 K": 0.692, "600 K": 0.71}, "notes_on_the_results": {"cautions": ["In this cell, some interpolated modes away from Γ are imaginary, and are left out."]}}, "dielectric_response": {"method": "Perturbation theory in r²SCAN+rVV10 by our DFT code, on a shifted 2×2×2 mesh, with the ions' part from the harmonic modes at Γ. One soft mode can dominate that part in a cell.", "known_error": "These weren't themselves checked against measurements. In 356 oxide cells both constants were a median 2% above those of a method in VASP, whose static constant erred by about 25% against measured oxides. That one was 1.6 to 1.8 times too high for five of nine films with much La or Zr, and only 0.4 to 0.6 of the four highest measured constants, those of Nb₂O₅, SrTa₂O₆, LaLuO₃ and a bismuth borate.", "electronic_dielectric_constant": 3.05, "static_dielectric_constant": 7.88, "mean_born_charges_e": {"Ga": 3.11, "In": 3.5, "O": -1.76, "Si": 3.3, "W": 4.4}}, "run_times": ["r²SCAN+rVV10 relaxation, perturbation theory with a field and Allen–Feldman sums in our DFT code (101 atoms): 561 s on 16 vCPUs (AMD EPYC)."]}